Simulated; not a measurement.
{"formula": "Au4ICl3", "space_group": "Cmm2", "property": "orbital make-up of the electronic states", "method": {"name": "r²SCAN+rVV10, with Löwdin's projections of the states", "program": "our DFT code", "known_error": "In our tests on 61 crystals, our DFT code and VASP agreed within 0.05 eV on a centre and 1 point on a share nine times in ten, but another choice of orbitals often changes a share by 10 to 60% of itself, and typically moves a centre by 0.1 eV, or by 0.3 for an early metal's d and 0.7 for a metal's p."}, "notes": ["Our DFT code projects the states on free atoms' orbitals, made orthogonal by Löwdin's method, and our own script averages over energy, so counts and shares are approximate.", "A shell's centre is the mean energy of the middle 80% of its filled states, over all its element's atoms, and its marks are the means around their 10% and 90% points. Its count includes its share of the bonds, so a formally empty shell has one too.", "Energies are from the valence-band top, and states are counted down to −12 eV, or −17 for I 5p and Cl 3p. A shell may have gaps between its marks, so its centre is a mean and needn't be a level. Weight in a distant band can pull a mark far out, and the centre too.", "The shares of the highest filled and the lowest empty state are means over any states that are degenerate with them. Those within 0.3 eV can differ, since a flatter band nearby can outweigh that state.", "These states are calculated without spin–orbit coupling, which would split Au 5d and I 5p.", "The remaining notes are on the crystal's structure and ground state.", "In our tests on compounds of Rh, Ir, Pd, Pt or Au with oxygen or a halogen, the gap in r²SCAN+rVV10 was typically 30 to 50% narrower than HSE06's, which may itself be too wide."], "caution": "Some of these results are doubtful; see the notes after them.", "structure": {"cell": {"a": 5.943, "b": 6.04, "c": 11.675}, "sites": [["Au", "4d", 0.2513, 0, 0], ["Au", "4e", 0, 0.2511, 0.4663], ["I", "2a", 0, 0, 0.8182], ["Cl", "2a", 0, 0, 0.315], ["Cl", "2b", 0, 0.5, 0.159], ["Cl", "2b", 0, 0.5, 0.6196]], "relaxed_in": "r²SCAN+rVV10", "starting_structure": "a calculated one from the Open Quantum Materials Database"}, "values": {"filled_shells": {"Au 5d": {"electrons_per_atom": 9.6, "centre_eV": -3.46, "lower_mark_eV": -5.5, "upper_mark_eV": -1.8}, "I 5p": {"electrons_per_atom": 5.1, "centre_eV": -2.97, "lower_mark_eV": -5.6, "upper_mark_eV": -0.9}, "Cl 3p": {"electrons_per_atom": 5.4, "centre_eV": -4.37, "lower_mark_eV": -6.8, "upper_mark_eV": -1.8}}, "shares_within_0.3_eV_of_the_valence_band_top_percent": {"Au 5d": 48, "I 5p": 31, "Cl 3p": 13, "the rest": 8}, "shares_within_0.3_eV_of_the_conduction_band_bottom_percent": {"Cl 3p": 22, "Au 5d": 16, "I 5p": 11, "the rest": 51}, "shares_of_the_highest_filled_state_percent": {"Au 5d": 45, "I 5p": 35, "Cl 3p": 16, "the rest": 4}, "shares_of_the_lowest_empty_state_percent": {"Au 5d": 24, "Cl 3p": 23, "I 5p": 8, "the rest": 45}}, "ground_state": {"method": "r²SCAN+rVV10", "program": "our DFT code", "energy_above_hull_meV_per_atom": 28, "magnetic_order": "none"}, "notes_on_the_results": {"notes": ["The rest of the states lies in shells that aren't named, such as most elements' outer s, or in no orbital, as between the atoms. At the conduction-band bottom it is so large that the named shells are a poor description. Most metals' empty p shells aren't projected on, so their neighbours' counts and shares take in part of that weight."]}, "run_times": {"this_property": ["Our DFT code, r²SCAN+rVV10 single point with density of states (8 atoms, 108 k-points, 845-point k-mesh for the density of states): 25 s on 16 vCPUs (Intel Xeon)."]}}